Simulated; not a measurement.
{"formula": "Ca2Cu3AgAl4", "space_group": "P-4m2", "property": "Bader charges", "method": {"name": "r²SCAN, with Bader's analysis of the density", "program": "our DFT code", "known_error": "In our tests on over 100 crystals, our DFT code's and VASP's mean charges of an element differed by 0.01 e in the median, and by about 0.3 e at most, in perchlorates, where our DFT code's match a calculation with all the electrons."}, "notes": ["Sites are numbered by element in the order of the structure's list, and are given only where an element's atoms differ by 0.05 e or more.", "A Bader charge is not an oxidation state: in a salt it's usually smaller, and in an alloy it also counts how the atoms share the space.", "Our own script averages the atoms' charges, and gives any maximum of the density on a bond between two like atoms of a non-metal or metalloid to those atoms.", "Electrons between the atoms, as in an electride, count as an atom's unless the density has a maximum there."], "values": {"mean_charges_e": {"Ca": 1.38, "Cu": -1.77, "Ag": -1.45, "Al": 1.0}, "charges_of_unlike_sites_e": {"Cu1": -1.0, "Cu2": -2.15, "Al1": 1.05, "Al2": 1.05, "Al3": 0.94}, "mean_basin_volumes_Å3": {"Ca": 14.1, "Cu": 25.3, "Ag": 26.7, "Al": 13.3}}, "structure": {"cell": {"a": 4.18, "c": 10.543}, "sites": [["Ca", "2g", 0, 0.5, 0.2565], ["Cu", "1a", 0, 0, 0], ["Cu", "2g", 0, 0.5, 0.6297], ["Ag", "1b", 0.5, 0.5, 0], ["Al", "1c", 0.5, 0.5, 0.5], ["Al", "1d", 0, 0, 0.5], ["Al", "2g", 0, 0.5, 0.862]], "relaxed_in": "r²SCAN", "starting_structure": "a calculated one from the Alexandria database"}, "ground_state": {"method": "r²SCAN", "program": "our DFT code", "energy_above_hull_meV_per_atom": 86, "magnetic_order": "none"}, "run_times": {"this_property": ["Our DFT code, r²SCAN single point with Bader charges (10 atoms, 486 k-points): 39 s on 4 vCPUs (AMD EPYC)."]}}